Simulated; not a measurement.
{"material": "amorphous SiO₂/largely crystalline HfO₂ with an oxide layer of 50% Ti and 50% U", "family": "dipole layers between amorphous silica and largely crystalline hafnia", "design": {"dopant": "U", "codopant": "Ti", "share": 50}, "added_cations_1e14_per_cm2": {"Ti": 3.63, "U": 3.63}, "method": "Learned potentials made this structure. NEP89 quenched the two films, and PET-MAD relaxed them, and then, with every mass set to 25 u, melted the middle of the stack at 5000 K, held it at 3200 K for 4.5 ps, cooled it to 1400 K in 9 ps and then to 100 K, and relaxed it. r²SCAN at 500 eV (PAW, Γ point, dipole correction) then relaxed it for up to 12 steps, towards 0.12 eV/Å. Atoms tagged 0 stayed where the potentials put them, and those tagged 2 moved as one body. The undoped stacks' and crystalline oxides' values were calculated beforehand in the DFT code, with the same PAW files. A threshold shift is the vacuum step of a blank, which is the same stack with a layer of HfO₂, less this stack's.", "check_against_measurements": "This method missed its check: for six elements, differences between mean shifts were 0.32 V off, where 0.25 was allowed and predicting no change gives 0.44. That supports a large change's direction, and not its size. The other quantities are unchecked. Measured with Ti alone, in other stacks: about +0.25 V for 1 nm of its oxide (Maeng et al., Applied Physics Letters 96, 082905, 2010). No measured shift was compared for U.", "limits": "There is no silicon channel, gate metal or fixed charge, and the layer was put at the interface by hand. The potentials have no explicit long-range electrostatics. PET-MAD's energies favour large dipoles more than r²SCAN's do, so it probably exaggerates differences between layers. The slab's free faces can set its gap. The melt's height is fixed by an assumed volume for each oxide, which the added thickness mostly repeats.", "note": "This is one small glass. Its step scatters from glass to glass by 0.6 to 1.2 V, depending on the layer, so only the mean of many is a prediction. A state's shares are as the DFT code divides it among the atoms, and another division would give other shares.", "zero_of_the_shifts": "The blank only adds HfO₂ to HfO₂, which should shift nothing, yet its vacuum step lies 0.26 ± 0.05 V from that of the stack with no layer, for an unknown cause. So the zero of these shifts is unsure by about that much, and those from the blank were mostly more negative than the measured ones. This layer's mean shift is negative from the blank and positive from the stack with no layer, so the calculation doesn't show which way it moves a threshold.", "threshold_shift_of_all_cells_V": {"mean": -0.193, "standard_error": 0.068, "cells": 116, "mean_from_the_stack_with_no_layer": 0.072}, "r2SCAN": {"vacuum_step_hafnia_less_silica_eV": -0.48, "slab_gap_eV": 0.528, "highest_filled_state_shares": {"O": 0.94, "Si": 0.0, "Hf": 0.05, "Ti": 0.01, "U": 0.0}, "lowest_empty_state_shares": {"O": 0.09, "Si": 0.0, "Hf": 0.0, "Ti": 0.0, "U": 0.91}, "threshold_shift_V": -0.611, "largest_force_left_eV_per_angstrom": 0.073, "dopants": {"Ti": {"effective_coordination_number": 4.08, "oxygen_bond_angstrom": 1.833, "share_of_its_oxygens_on_Si": 0.06, "share_of_its_oxygens_on_Hf": 0.5}, "U": {"effective_coordination_number": 5.06, "oxygen_bond_angstrom": 2.055, "share_of_its_oxygens_on_Si": 0.14, "share_of_its_oxygens_on_Hf": 0.48}}, "Si_O_Si_bridges": 45, "oxygens_on_one_Si": 6, "O_O_bonds": 0}, "structure_from_the_learned_potentials": {"cell_angstrom": [10.5, 10.5, 30.0], "elements": "O O O Si O O Si Si O O O O O O Si O O Si Si O O O Si O O Si Si Si Si O O O Si Si O O O O O O O O O Si O Si O O O O O O Si Si Si O Si O Si O Si O O Si O Si Si O O O O O O O Hf Hf O O O Hf O O O Hf O Hf Hf O O O O Hf O Hf O O Hf O Hf O Hf O O Hf O Hf O O O O O O Hf O O O O Hf Hf Hf O O O O O Hf O Hf O O O Hf Hf Hf O O Hf O Hf O O O O O O Ti O U Ti O U O U O O O Ti U O O O O O O Ti O O O O O O O", "tags": "0101010001001100011110011111000000101000011100110011001110000000111100112121111221111222211111112111122221221222211122112221111212112112212211211111111111111111111111111111", "positions_angstrom": [[1.491, 1.993, 8.864], [2.053, 4.258, 10.107], [9.067, 2.102, 5.359], [5.142, 0.494, 13.345], [9.126, 8.83, 7.516], [3.1, 8.052, 12.878], [10.117, 4.784, 8.24], [3.852, 3.66, 6.528], [1.049, 8.034, 7.583], [5.054, 8.025, 10.493], [8.272, 7.332, 5.516], [5.706, 0.946, 8.086], [7.333, 2.204, 9.747], [0.385, 10.092, 9.18], [5.2, 6.271, 7.142], [8.322, 10.027, 5.321], [3.523, 3.583, 8.088], [0.671, 1.026, 9.867], [2.62, 4.67, 11.566], [9.285, 6.344, 11.88], [6.506, 7.51, 13.379], [2.605, 4.09, 5.615], [10.39, 8.672, 8.519], [1.52, 0.989, 11.269], [7.233, 5.716, 10.524], [8.479, 2.246, 10.906], [7.501, 10.14, 11.524], [8.694, 5.148, 10.943], [1.323, 4.971, 5.99], [8.034, 4.657, 5.712], [4.728, 7.453, 6.136], [4.507, 6.543, 8.59], [7.152, 0.854, 8.837], [3.943, 8.838, 6.432], [2.538, 7.718, 10.226], [4.949, 4.838, 6.438], [9.818, 4.838, 9.802], [9.481, 3.463, 7.536], [6.614, 1.457, 5.64], [8.233, 0.871, 7.618], [0.058, 4.29, 5.25], [7.259, 10.129, 9.892], [2.586, 3.271, 12.434], [3.894, 7.871, 9.315], [1.112, 4.947, 7.618], [1.286, 8.006, 5.97], [9.838, 1.85, 10.159], [3.639, 2.207, 10.311], [4.82, 10.1, 6.005], [6.773, 6.34, 7.403], [8.532, 3.682, 11.65], [9.881, 7.783, 9.765], [9.26, 3.594, 5.919], [5.319, 1.043, 6.495], [2.676, 3.012, 9.278], [3.779, 0.838, 12.534], [2.869, 1.816, 11.695], [9.29, 6.03, 7.601], [9.034, 8.709, 5.892], [0.013, 8.662, 5.242], [8.076, 6.075, 6.519], [2.578, 8.879, 5.582], [1.52, 6.485, 5.493], [8.101, 0.973, 5.995], [6.132, 10.107, 12.373], [2.039, 7.508, 11.794], [9.671, 7.844, 11.374], [0.605, 8.256, 12.0], [3.565, 8.89, 8.011], [4.25, 2.17, 6.099], [8.801, 1.108, 14.638], [8.215, 1.036, 11.942], [7.013, 5.327, 24.051], [3.962, 9.151, 19.437], [4.3, 5.564, 24.151], [2.195, 8.63, 20.282], [5.55, 7.232, 18.597], [4.544, 2.218, 18.765], [8.102, 5.678, 19.051], [4.417, 1.662, 24.191], [8.324, 0.213, 24.193], [1.826, 1.375, 18.155], [4.132, 4.93, 19.166], [9.435, 9.523, 18.518], [8.49, 8.877, 11.802], [7.082, 7.255, 23.365], [1.518, 3.52, 22.582], [5.379, 7.277, 24.584], [0.098, 3.445, 24.17], [9.512, 3.076, 20.24], [2.402, 7.272, 18.488], [0.686, 2.012, 19.892], [8.033, 8.385, 19.375], [0.851, 6.755, 17.098], [8.323, 1.405, 21.883], [6.208, 4.894, 12.969], [9.675, 9.035, 23.986], [2.2, 6.68, 20.977], [2.043, 5.133, 19.412], [6.566, 6.947, 20.892], [8.042, 1.875, 19.916], [8.141, 8.013, 24.758], [8.428, 6.137, 22.22], [9.291, 5.064, 23.745], [5.808, 1.911, 22.758], [6.073, 8.724, 20.075], [2.831, 2.071, 23.109], [5.011, 5.351, 22.336], [7.678, 0.366, 18.251], [2.446, 4.977, 23.588], [3.095, 10.454, 24.35], [8.6, 8.968, 22.276], [6.502, 3.833, 22.603], [5.901, 1.88, 16.573], [3.26, 9.194, 22.036], [2.072, 3.538, 20.667], [10.374, 6.724, 24.231], [4.29, 8.891, 23.82], [4.075, 8.015, 17.537], [2.888, 8.968, 14.686], [4.748, 3.612, 24.665], [5.608, 10.472, 24.311], [8.136, 3.251, 23.649], [3.318, 2.347, 16.447], [5.356, 9.836, 17.62], [9.139, 6.872, 20.297], [10.177, 8.226, 17.177], [9.502, 1.756, 23.528], [2.512, 4.701, 17.252], [0.323, 0.307, 24.138], [0.213, 6.044, 19.102], [6.043, 5.446, 19.682], [6.944, 0.071, 22.685], [4.441, 3.851, 17.292], [0.487, 1.784, 22.037], [2.994, 7.305, 24.046], [1.804, 0.175, 22.617], [9.729, 0.281, 16.782], [1.41, 6.782, 22.839], [5.915, 8.726, 22.418], [1.764, 0.152, 20.557], [0.222, 5.158, 22.157], [0.952, 8.751, 22.954], [0.088, 8.475, 19.949], [4.915, 4.338, 15.385], [6.129, 3.638, 14.334], [6.281, 4.572, 17.753], [8.25, 4.764, 17.038], [1.602, 2.928, 16.998], [4.121, 5.291, 11.391], [7.629, 1.015, 16.345], [7.675, 3.676, 15.291], [5.734, 6.492, 11.841], [4.581, 10.101, 14.552], [6.765, 3.693, 20.621], [1.284, 10.111, 14.534], [6.647, 7.846, 15.248], [3.9, 0.672, 17.836], [0.618, 2.4, 15.572], [6.558, 0.103, 20.603], [2.263, 7.432, 15.828], [9.733, 0.664, 19.602], [5.864, 1.886, 13.757], [7.588, 6.503, 16.084], [0.012, 0.743, 15.206], [2.97, 9.723, 16.814], [10.118, 5.248, 16.44], [1.752, 5.917, 12.1], [8.342, 2.824, 17.75], [0.79, 3.567, 18.504], [4.909, 7.697, 15.737], [7.33, 9.455, 15.648]]}, "structure_after_r2SCAN": {"cell_angstrom": [10.5, 10.5, 30.0], "elements": "O O O Si O O Si Si O O O O O O Si O O Si Si O O O Si O O Si Si Si Si O O O Si Si O O O O O O O O O Si O Si O O O O O O Si Si Si O Si O Si O Si O O Si O Si Si O O O O O O O Hf Hf O O O Hf O O O Hf O Hf Hf O O O O Hf O Hf O O Hf O Hf O Hf O O Hf O Hf O O O O O O Hf O O O O Hf Hf Hf O O O O O Hf O Hf O O O Hf Hf Hf O O Hf O Hf O O O O O O Ti O U Ti O U O U O O O Ti U O O O O O O Ti O O O O O O O", "tags": "0101010001001100011110011111000000101000011100110011001110000000111100112121111221111222211111112111122221221222211122112221111212112112212211211111111111111111111111111111", "positions_angstrom": [[1.491, 1.993, 8.864], [2.06, 4.189, 10.12], [9.067, 2.102, 5.359], [5.199, 0.378, 13.282], [9.126, 8.83, 7.516], [3.37, 7.721, 12.811], [10.117, 4.784, 8.24], [3.852, 3.66, 6.528], [1.049, 8.034, 7.583], [5.088, 8.008, 10.476], [8.272, 7.332, 5.516], [5.706, 0.946, 8.086], [7.338, 2.208, 9.742], [0.36, 10.105, 9.169], [5.2, 6.271, 7.142], [8.322, 10.027, 5.321], [3.523, 3.583, 8.088], [0.667, 1.028, 9.865], [2.636, 4.56, 11.574], [9.352, 6.35, 11.894], [6.681, 7.461, 13.214], [2.605, 4.09, 5.615], [10.39, 8.672, 8.519], [1.543, 0.936, 11.249], [7.235, 5.776, 10.584], [8.484, 2.268, 10.903], [7.6, 10.134, 11.505], [8.706, 5.181, 10.963], [1.323, 4.971, 5.99], [8.034, 4.657, 5.712], [4.728, 7.453, 6.136], [4.507, 6.543, 8.59], [7.152, 0.854, 8.837], [3.943, 8.838, 6.432], [2.575, 7.643, 10.226], [4.949, 4.838, 6.438], [9.802, 4.847, 9.802], [9.481, 3.463, 7.536], [6.614, 1.457, 5.64], [8.233, 0.871, 7.618], [0.058, 4.29, 5.25], [7.336, 10.124, 9.876], [2.663, 3.165, 12.431], [3.908, 7.866, 9.306], [1.112, 4.947, 7.618], [1.286, 8.006, 5.97], [9.859, 1.884, 10.181], [3.668, 2.136, 10.281], [4.82, 10.1, 6.005], [6.773, 6.34, 7.403], [8.51, 3.707, 11.649], [9.962, 7.769, 9.782], [9.26, 3.594, 5.919], [5.319, 1.043, 6.495], [2.7, 2.968, 9.271], [3.819, 0.688, 12.475], [2.923, 1.71, 11.672], [9.29, 6.03, 7.601], [9.034, 8.709, 5.892], [0.013, 8.662, 5.242], [8.076, 6.075, 6.519], [2.578, 8.879, 5.582], [1.52, 6.485, 5.493], [8.101, 0.973, 5.995], [6.215, 10.029, 12.314], [2.139, 7.373, 11.796], [9.791, 7.839, 11.395], [0.746, 8.178, 12.038], [3.565, 8.89, 8.011], [4.25, 2.17, 6.099], [9.212, 0.719, 14.53], [8.217, 1.066, 11.942], [7.475, 4.772, 24.0], [4.316, 8.67, 19.374], [4.763, 5.009, 24.099], [2.551, 8.13, 20.218], [5.86, 6.709, 18.584], [5.041, 1.796, 18.671], [8.455, 5.245, 18.949], [4.88, 1.106, 24.139], [8.787, -0.343, 24.141], [2.293, 0.897, 18.124], [4.471, 4.474, 19.16], [9.788, 9.041, 18.418], [8.673, 8.945, 11.801], [7.545, 6.699, 23.313], [1.981, 2.965, 22.53], [5.842, 6.722, 24.532], [0.561, 2.889, 24.119], [9.918, 2.557, 20.225], [2.732, 6.848, 18.449], [1.095, 1.472, 19.851], [8.341, 7.973, 19.246], [1.206, 6.282, 17.065], [8.763, 0.854, 21.823], [6.181, 4.929, 12.99], [10.138, 8.479, 23.934], [2.59, 6.168, 20.904], [2.337, 4.65, 19.418], [7.115, 6.461, 20.801], [8.446, 1.39, 19.921], [8.604, 7.457, 24.706], [8.89, 5.582, 22.168], [9.754, 4.509, 23.693], [6.27, 1.356, 22.706], [6.409, 8.247, 20.04], [3.294, 1.515, 23.057], [5.474, 4.796, 22.284], [8.05, 0.024, 18.134], [2.909, 4.421, 23.536], [3.558, 9.898, 24.298], [9.062, 8.412, 22.224], [6.965, 3.277, 22.551], [6.264, 1.288, 16.43], [3.71, 8.649, 21.959], [2.465, 3.008, 20.589], [10.837, 6.169, 24.179], [4.753, 8.336, 23.769], [4.415, 7.543, 17.516], [3.279, 8.551, 14.727], [5.211, 3.056, 24.614], [6.071, 9.916, 24.259], [8.598, 2.696, 23.598], [3.737, 1.95, 16.433], [5.772, 9.32, 17.648], [9.408, 6.474, 20.268], [10.544, 7.771, 17.065], [9.965, 1.201, 23.476], [2.782, 4.274, 17.264], [0.786, -0.249, 24.086], [0.565, 5.571, 19.009], [6.425, 4.946, 19.673], [7.407, -0.484, 22.633], [4.723, 3.498, 17.317], [0.93, 1.239, 21.984], [3.456, 6.749, 23.995], [2.267, -0.381, 22.566], [10.123, -0.126, 16.685], [1.873, 6.226, 22.787], [6.378, 8.17, 22.366], [2.141, -0.386, 20.502], [0.697, 4.591, 22.118], [1.415, 8.195, 22.902], [0.397, 7.995, 19.853], [5.176, 4.091, 15.435], [6.303, 3.491, 14.25], [6.628, 4.098, 17.728], [8.531, 4.417, 16.927], [1.961, 2.423, 16.991], [4.135, 5.214, 11.36], [8.077, 0.68, 16.249], [7.866, 3.334, 15.155], [5.666, 6.474, 11.853], [4.762, 9.931, 14.491], [7.186, 3.179, 20.549], [1.63, 9.591, 14.492], [6.957, 7.562, 15.137], [4.405, 0.254, 17.724], [1.081, 1.917, 15.478], [6.954, -0.416, 20.548], [2.69, 6.985, 15.853], [10.124, 0.175, 19.482], [5.865, 1.812, 13.641], [7.808, 6.144, 15.928], [0.417, 0.301, 15.099], [3.387, 9.306, 16.776], [10.367, 4.871, 16.317], [1.769, 5.802, 12.112], [8.766, 2.48, 17.527], [1.088, 3.031, 18.442], [5.214, 7.467, 15.613], [7.675, 9.109, 15.571]]}, "run_times": ["melt and quench of 2 cells with the learned potential PET-MAD, 64 runs (172 atoms): 2,239 to 7,518 s each on 4 vCPUs (AMD EPYC, Intel Xeon).", "r²SCAN relaxation, 127 runs (172 atoms): 419 to 7,161 s each on 16 vCPUs (AMD EPYC, Intel Xeon).", "HSE06 single point, 3 runs (172 atoms): 728 to 854 s each on 16 vCPUs (AMD EPYC)."]}